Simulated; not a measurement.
{"series": "A metal's adatom takes a ligand from the terrace and desorbs (the metal and its face: Ru on Ru(0001); the element that it takes: F; the atoms of that element that it already has: 2; the atoms of that element on the cell's terrace: 4)", "what_changes": "its other ligands, which are O atoms", "about": "These values are gathered from the members' own records, and the series may have further members that aren't given here. A pair of members is compared in the methods that have both. The methods disagree on it if two put it in opposite orders, each by more than any stated margin, and it's otherwise too close to tell if one is within that margin. Signs are counted likewise. A percentage is null where the mean size is within the margin. Agreement between methods doesn't show that they're right.", "quantities": [{"quantity": "the reaction energy of the ligand's uptake, to the lowest adsorbed product found, in eV", "methods_and_checks": ["Plane-wave PAW DFT on slabs in the DFT code, with no zero-point terms. A learned potential proposed the structures, r²SCAN+rVV10 converged them, and any other method is a single point on those. This sort of step hasn't been checked against measurements. In a related check of 14 measured bonds of H, O, Cl and I atoms to metals, r²SCAN+rVV10 overbound by a mean 12% (28% in the four with a halogen), where RPBE erred by 5%. RPBE has no dispersion term, so can put a state that dispersion binds, as it does a large adsorbed molecule, far too high. The methods' agreement is therefore also counted without it."], "members": [{"member": "0", "note": "Its own record lists a doubt.", "r²SCAN+rVV10": 0.02, "rev-vdW-DF2": -0.2, "RPBE": -0.24}, {"member": "1", "note": "Its own record lists a doubt.", "r²SCAN+rVV10": 0.12, "rev-vdW-DF2": 0.25, "RPBE": 0.4}], "agreement": {"margin": 0.03, "all methods but RPBE": {"on_each_member's_sign": {"agree": 1, "disagree": 0, "too_close_to_tell": 1}, "on_each_pair's_order": {"agree": 1, "disagree": 0}}, "all methods": {"on_each_member's_sign": {"agree": 1, "disagree": 0, "too_close_to_tell": 1}, "on_each_pair's_order": {"agree": 1, "disagree": 0}}, "rev-vdW-DF2 against r²SCAN+rVV10": {"on_each_member's_sign": {"agree": 1, "disagree": 0, "too_close_to_tell": 1}, "on_each_pair's_order": {"agree": 1, "disagree": 0}, "mean_difference": -0.045, "mean_absolute_difference_as_percent_of_the_mean_size": 250.0, "mean_absolute_difference_in_changes_between_members_as_percent_of_their_mean_size": 350.0}, "RPBE against r²SCAN+rVV10": {"on_each_member's_sign": {"agree": 1, "disagree": 0, "too_close_to_tell": 1}, "on_each_pair's_order": {"agree": 1, "disagree": 0}, "mean_difference": 0.01, "mean_absolute_difference_as_percent_of_the_mean_size": 385.7, "mean_absolute_difference_in_changes_between_members_as_percent_of_their_mean_size": 540.0}}}, {"quantity": "the desorption energy of the lowest adsorbed product found, in eV", "methods_and_checks": ["Plane-wave PAW DFT on slabs in the DFT code, with no zero-point terms. A learned potential proposed the structures, r²SCAN+rVV10 converged them, and any other method is a single point on those. This sort of step hasn't been checked against measurements. In a related check of 14 measured bonds of H, O, Cl and I atoms to metals, r²SCAN+rVV10 overbound by a mean 12% (28% in the four with a halogen), where RPBE erred by 5%. RPBE has no dispersion term, so can put a state that dispersion binds, as it does a large adsorbed molecule, far too high. The methods' agreement is therefore also counted without it."], "members": [{"member": "0", "note": "Its own record lists a doubt.", "r²SCAN+rVV10": 4.44, "rev-vdW-DF2": 4.46, "RPBE": 3.03}, {"member": "1", "note": "Its own record lists a doubt.", "r²SCAN+rVV10": 4.92, "rev-vdW-DF2": 4.31, "RPBE": 2.52}], "agreement": {"margin": 0.03, "all methods but RPBE": {"on_each_member's_sign": {"agree": 2, "disagree": 0}, "on_each_pair's_order": {"agree": 0, "disagree": 1}}, "all methods": {"on_each_member's_sign": {"agree": 2, "disagree": 0}, "on_each_pair's_order": {"agree": 0, "disagree": 1}}, "rev-vdW-DF2 against r²SCAN+rVV10": {"on_each_member's_sign": {"agree": 2, "disagree": 0}, "on_each_pair's_order": {"agree": 0, "disagree": 1}, "mean_difference": -0.295, "mean_absolute_difference_as_percent_of_the_mean_size": 6.7, "mean_absolute_difference_in_changes_between_members_as_percent_of_their_mean_size": 131.3}, "RPBE against r²SCAN+rVV10": {"on_each_member's_sign": {"agree": 2, "disagree": 0}, "on_each_pair's_order": {"agree": 0, "disagree": 1}, "mean_difference": -1.91, "mean_absolute_difference_as_percent_of_the_mean_size": 40.7, "mean_absolute_difference_in_changes_between_members_as_percent_of_their_mean_size": 206.3}}}, {"quantity": "the reaction energy, to the product in the gas, in eV", "methods_and_checks": ["Plane-wave PAW DFT on slabs in the DFT code, with no zero-point terms. A learned potential proposed the structures, r²SCAN+rVV10 converged them, and any other method is a single point on those. This sort of step hasn't been checked against measurements. In a related check of 14 measured bonds of H, O, Cl and I atoms to metals, r²SCAN+rVV10 overbound by a mean 12% (28% in the four with a halogen), where RPBE erred by 5%. RPBE has no dispersion term, so can put a state that dispersion binds, as it does a large adsorbed molecule, far too high. The methods' agreement is therefore also counted without it."], "members": [{"member": "0", "note": "Its own record lists a doubt.", "r²SCAN+rVV10": 4.46, "rev-vdW-DF2": 4.25, "RPBE": 2.79}, {"member": "1", "note": "Its own record lists a doubt.", "r²SCAN+rVV10": 5.04, "rev-vdW-DF2": 4.55, "RPBE": 2.92}], "agreement": {"margin": 0.03, "all methods but RPBE": {"on_each_member's_sign": {"agree": 2, "disagree": 0}, "on_each_pair's_order": {"agree": 1, "disagree": 0}}, "all methods": {"on_each_member's_sign": {"agree": 2, "disagree": 0}, "on_each_pair's_order": {"agree": 1, "disagree": 0}}, "rev-vdW-DF2 against r²SCAN+rVV10": {"on_each_member's_sign": {"agree": 2, "disagree": 0}, "on_each_pair's_order": {"agree": 1, "disagree": 0}, "mean_difference": -0.35, "mean_absolute_difference_as_percent_of_the_mean_size": 7.4, "mean_absolute_difference_in_changes_between_members_as_percent_of_their_mean_size": 48.3}, "RPBE against r²SCAN+rVV10": {"on_each_member's_sign": {"agree": 2, "disagree": 0}, "on_each_pair's_order": {"agree": 1, "disagree": 0}, "mean_difference": -1.9, "mean_absolute_difference_as_percent_of_the_mean_size": 39.9, "mean_absolute_difference_in_changes_between_members_as_percent_of_their_mean_size": 77.6}}}]}